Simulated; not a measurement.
{"formula": "Sc2NiAu3", "space_group": "P4mm", "property": "plasma frequency and Fermi velocity", "method": {"name": "r²SCAN", "program": "The DFT code and BoltzTraP2 26.3.1", "known_error": "In our tests on 28 metals, its plasma frequencies missed the measured ones by 13% in the median and were mostly too high, most of all in the magnets Fe and FeSn, at 1.7 and 2.6 times the measured."}, "notes": ["BoltzTraP2 interpolated the bands from 192 irreducible k-points. The sums over the Fermi surface are at 300 K, without spin–orbit coupling. The plasma frequency is Drude's, unscreened. All electrons are taken to have one mean free path λ, which isn't calculated. Correlations that make electrons heavier are left out."], "structure": {"cell": {"a": 3.462, "c": 8.644}, "sites": [["Sc", "1a", 0, 0, 0], ["Sc", "1b", 0.5, 0.5, 0.4796], ["Ni", "1a", 0, 0, 0.3267], ["Au", "1a", 0, 0, 0.6429], ["Au", "1b", 0.5, 0.5, 0.1668], ["Au", "1b", 0.5, 0.5, 0.8306]], "relaxed_in": "r²SCAN", "starting_structure": "a calculated one from the Open Quantum Materials Database"}, "values": {"plasma_frequency_eV": 4.29, "rms_fermi_velocity_1e5_m_per_s": 5.02, "resistivity_times_mean_free_path_1e-16_ohm_m2": 14.0, "lowest_plasma_frequency_eV": 4.25, "highest_plasma_frequency_eV": 4.3, "resistivity_times_mean_free_path_along_best_axis_1e-16_ohm_m2": 13.9, "resistivity_times_mean_free_path_along_worst_axis_1e-16_ohm_m2": 14.3}, "ground_state": {"method": "r²SCAN", "program": "dft", "energy_above_hull_meV_per_atom": 75, "magnetic_order": "none"}, "notes_on_the_results": {"notes": ["The plasma frequency is 4.30 eV in the ab plane and 4.25 along c, with a root mean square of 4.29. On their own k-mesh, these sums have 0.48 states per eV and atom at the Fermi level.", "The resistivity times λ is 13.9 × 10⁻¹⁶ Ω m² in the ab plane and 14.3 along c, with a harmonic mean of 14.0."]}, "run_times": {"this_property": ["r²SCAN single point with band energies, 3 runs (6 atoms, 432 k-points): from 19 s (bands at 84 k-points) to 65 s (bands at 320 k-points) on 4 vCPUs (Intel Xeon), summing to 1.9 min.", "BoltzTraP2, band interpolation and Boltzmann transport, 2 runs (6 atoms, 3 bands): 5 s (84 irreducible k-points) and 6 s (192 irreducible k-points) on 4 vCPUs (Intel Xeon).", "Together these used 8.3 vCPU-minutes."]}}